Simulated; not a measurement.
{"step": "AlH(CH3O)* → AlH* + CH3O*", "face": "D0₂₃-ZrAl₃(110)", "about": "Part of a network of reactions for the thermal atomic layer deposition of ZrAl3 on itself. The slab was cut from the crystal at rev-vdW-DF2's lattice (a = 4.007, c = 17.296 Å), and is 8.6 Å thick, with its lowest 57% of atoms held and Al outermost. In rev-vdW-DF2 it had the lowest surface energy of 26 endings of 5 low-index faces that aren't polar, each in its smallest cell, at chemical potentials midway between those of the film's equilibria with its two neighbouring solids. In rev-vdW-DF2's tests of this slab with Cl, CO and an adatom, a finer k-mesh than the energies' moved an energy of adsorption by up to 0.03 eV (1.9%), a wider cell (where the site was the same) by 0.01 eV (0.7%), and more held layers by 0.05 eV (3.6%), where the percentages are of those energies' mean size. The film is taken to be this form of the crystal, though it may grow in another, or be amorphous.", "method": "Plane-wave PAW DFT in our DFT code. rev-vdW-DF2 made the structures and vibrations, from starts that learned potentials proposed, and r²SCAN+rVV10, optB88-vdW and RPBE are single points on those structures. optB88-vdW is close kin to rev-vdW-DF2, so their agreement shows little, and RPBE has no dispersion, so it binds large fragments too weakly. A star marks what is adsorbed. Each fragment is alone in its cell on a clean face, where a film that grows is crowded and rough. Energies are electronic, with no zero-point energy unless they say so. The slab is Al66Zr18, with its lowest 48 atoms held, in a cell of 1.47 nm² by 25 Å, with a dipole correction. Its k-mesh is 2×2 shifted for structures and 3×3 shifted for energies, which are extrapolated from a Gaussian smearing of 0.2 eV. Each energy had a search for lower electronic states. rev-vdW-DF2's also tested for a magnet, and the other methods have spin only where it found one. Wavenumbers are with the slab held still, so by the reduced mass the stretch of a bond to one of its atoms is too low, by up to about half where that atom is much the lighter. Reactants and products are each at their lowest found, and apart, from runs that aren't among those timed here. Atoms count as bonded within 1.22 times the sum of their covalent radii plus 0.1 Å, and hollows of different stacking aren't told apart.", "search": "The learned potential PET-MAD began 18 scans and 40 guesses with the bonds half made, and refined the lowest, which it also tried at 24 other places. Another learned potential climbed from 32 copies of the lowest tops. DFT tried 2 of the lowest paths, and a lower one may exist. Moves between sites and conformers are taken to be faster than the step. One calculator jumped between all these structures, which is the likely cause of any warning on its trajectory's energy.", "known_errors": ["Against 15 barriers of small molecules on Ru, Rh, Ir and NiAl, derived from measurements (three are those of functionals that match molecular beams, one of them RPBE), the mean absolute error was 0.41 eV (46% of the mean size) in rev-vdW-DF2, 0.50 (55%) in r²SCAN+rVV10, 0.35 (39%) in optB88-vdW and 0.16 (18%) in RPBE. On average rev-vdW-DF2 put the 7 from the gas 0.56 eV (77%) too low, the 5 splittings on the surface 0.29 eV (31%) too low and the 3 recombinations 0.28 eV (22%) too high. In rev-vdW-DF2, 29 differences between them of over 0.2 eV (0.87 on average) were 58% off, and 86% had the right sign. So rev-vdW-DF2 missed our pass mark (0.2 eV and 25%, with differences under 50% off and 85% right in sign). RPBE met it. Trends between faces are barely tested. No measured case had a halogen, a precursor or a large ligand, or was on Mo or a silicide.", "In all 26 whole reactions that were checked against tabulated enthalpies (of metal halides, carbonyls and RuO₄), all four methods put the way from the gaseous precursor to the film too far uphill, by a mean 1.6 to 1.9 eV a molecule (47% to 57% of the mean size). Their spread doesn't show this error, and how it's shared among the steps is unknown.", "A random 162 steps were searched again on PET-MAD alone, about three times as hard and from another seed. In rev-vdW-DF2 its top was over 0.1 eV lower (about 14% of a typical barrier) in 24, and that much higher in 11. Only 10 of the lower ones were converged saddles that lead to the products, and those were at most 0.5 eV lower.", "As a test of the program alone, VASP made r²SCAN+rVV10 single points on the same structures for 1099 steps of smaller fragments without spin. Its barriers differed from our DFT code's by a mean 0.004 eV (0.6% of their mean size), and by at most 0.03."], "outcome": "The top is a saddle that was converged on DFT's forces, with a negative curvature along its mode. DFT relaxations from its two sides gave the structures before and after it. Those could stop at 0.05 eV/Å, so either may be a shelf and no true minimum.", "top_above_the_reactants_eV": {"rev-vdW-DF2": 0.59, "r²SCAN+rVV10": 0.61, "optB88-vdW": 0.62, "RPBE": 0.66, "range": "0.07 eV, 11% of their mean size (0.03 eV without RPBE)"}, "reaction_energy_eV": {"rev-vdW-DF2": 0.15, "r²SCAN+rVV10": 0.06, "optB88-vdW": 0.19, "RPBE": 0.14, "range": "0.13 eV, 96% of their mean size (0.13 eV without RPBE)", "signs": "agree"}, "rates": {"about": "By transition-state theory, at kT/h over the highest in free energy of the top and the two sides, with no tunnelling, diffusion or count of equivalent paths. Where two fragments meet, a constant is per site, and is to be multiplied by both coverages. The adsorbate's atoms vibrate harmonically on a rigid slab, with imaginary modes and those under 50 cm⁻¹ raised to that, which understates the entropy of what is loosely bound.", "°C": [200, 300, 400], "forward": {"rev-vdW-DF2_zero_point_change_to_the_top_eV": -0.02, "rev-vdW-DF2_prefactor_over_the_top_at_300_°C_per_s": "1.8e+12", "log10_rate_constant_per_s": {"rev-vdW-DF2": [6.2, 7.2, 8.0], "r²SCAN+rVV10": [5.9, 7.0, 7.8], "optB88-vdW": [5.8, 7.0, 7.8], "RPBE": [5.4, 6.6, 7.5], "range": [0.8, 0.6, 0.5], "range_without_RPBE": [0.4, 0.2, 0.2]}}, "backward": {"rev-vdW-DF2_zero_point_change_to_the_top_eV": 0.0, "rev-vdW-DF2_prefactor_over_the_top_at_300_°C_per_s": "2.6e+12", "log10_rate_constant_per_s": {"rev-vdW-DF2": [7.7, 8.5, 9.1], "r²SCAN+rVV10": [6.5, 7.5, 8.3], "optB88-vdW": [7.8, 8.6, 9.2], "RPBE": [6.8, 7.8, 8.5], "range": [1.3, 1.1, 0.9], "range_without_RPBE": [1.3, 1.1, 0.9]}}}, "in_rev-vdW-DF2": {"apart": {"AlH(CH3O)*": "Al to 4 Al and 1 Zr; O to 1 Al", "AlH*": "Al to 5 Al", "CH3O*": "O to 2 Al"}, "along_the_path": {"before": {"eV_against_the_top_on_the_structures_mesh": -0.49, "parting_Al1–O6_Å": 1.86, "bonded": "Al to 4 Al and 1 Zr; O to 1 Al"}, "top": {"eV_against_the_top_on_the_structures_mesh": 0.0, "parting_Al1–O6_Å": 2.06, "bonded": "Al to 3 Al and 1 Zr; O to 2 Al"}, "after": {"eV_against_the_top_on_the_structures_mesh": -0.36, "parting_Al1–O6_Å": 4.07, "bonded": "Al to 3 Al and 1 Zr; O to 2 Al"}}, "at_the_top": {"bonds_to_the_slab_Å": {"Al1–Al(s)": [2.62, 2.71, 2.96], "Al1–Zr(s)": [2.88], "O6–Al(s)": [1.93, 2.37]}, "own_bonds_Å": {"C2–H3": 1.1, "C2–H4": 1.1, "C2–H5": 1.1, "Al1–O6": 2.06, "C2–O6": 1.46, "Al1–H7": 1.6}, "bader_charge_e": -0.78, "bader_charges_e": {"Al1": 0.89, "C2": 0.42, "H3": 0.03, "H4": 0.03, "H5": 0.04, "O6": -1.48, "H7": -0.7}, "work_function_eV": {"clean": 4.21, "with_it": 3.94}, "d_band_centre_of_the_bonded_atoms_when_clean_eV": 1.24, "largest_move_of_a_slab_atom_Å": 0.24, "wavenumbers_cm-1": "85i 91 97 115 164 218 244 279 340 360 613 924 1132 1134 1410 1431 1439 1817 2935 3014 3034", "structure_Å": "Al1 0.00 0.00 1.15; C2 0.87 -2.52 2.68; H3 1.56 -1.81 3.15; H4 1.37 -3.48 2.53; H5 -0.02 -2.64 3.32; O6 0.44 -2.00 1.39; H7 -0.26 0.30 2.70; Zr(s) 0.94 0.85 -1.43; Al(s) -1.08 -1.15 -1.36; Al(s) 1.66 -1.63 -0.05; Al(s) -1.73 1.51 -0.29; Al(s) -0.59 -3.58 -0.06"}}, "run_times": ["a search for a fragment's poses with the learned potential PET-MAD (91 atoms): 1,589 s on 16 vCPUs (Intel Xeon).", "a search for a step's saddles with the learned potential PET-MAD (91 atoms): 857 s on 16 vCPUs (AMD EPYC).", "rev-vdW-DF2 search for a saddle and its ends in our DFT code, with the learned potential PET-MAD choosing the steps (91 atoms): 1,925 s on 16 vCPUs (Intel Xeon).", "rev-vdW-DF2 relaxation of a slab in our DFT code (84 atoms): 34 s on 16 vCPUs (Intel Xeon).", "rev-vdW-DF2 single point on a slab in our DFT code, with a search for lower electronic states, 3 runs (84 to 91 atoms): 63 to 272 s each on 16 vCPUs (AMD EPYC, Intel Xeon).", "r²SCAN+rVV10 single point on a slab in our DFT code, with a search for lower electronic states, 2 runs (84 to 91 atoms): 99 to 218 s each on 16 vCPUs (AMD EPYC).", "optB88-vdW single point on a slab in our DFT code, with a search for lower electronic states, 2 runs (84 to 91 atoms): 56 to 77 s each on 16 vCPUs (AMD EPYC).", "RPBE single point on a slab in our DFT code, with a search for lower electronic states, 2 runs (84 to 91 atoms): 31 to 40 s each on 16 vCPUs (AMD EPYC).", "searches for saddles and their ends with a learned potential, and not DFT (91 atoms): 30 s on one shared H100.", "rev-vdW-DF2 force constants of an adsorbate by finite differences in our DFT code, 2 runs (91 atoms): 511 to 555 s each on 16 vCPUs (Intel Xeon)."]}